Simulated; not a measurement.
{"formula": "HfTa4Nb2", "space_group": "Ama2", "property": "orbital make-up of the electronic states", "method": {"name": "r²SCAN, with Löwdin's projections of the states", "program": "our DFT code", "known_error": "In our tests on 61 crystals, our DFT code and VASP agreed within 0.05 eV on a centre and 1 point on a share nine times in ten, but another choice of orbitals often changes a share by 10 to 60% of itself, and typically moves a centre by 0.1 eV, or by 0.3 for an early metal's d and 0.7 for a metal's p."}, "notes": ["Our DFT code projects the states on free atoms' orbitals, made orthogonal by Löwdin's method, and our own script averages over energy, so counts and shares are approximate.", "A shell's centre is the mean energy of the middle 80% of its filled states, over all its element's atoms, and its marks are the means around their 10% and 90% points. Its count includes its share of the bonds, so a formally empty shell has one too.", "Energies are from the Fermi level, and states are counted down to −17 eV. A shell may have gaps between its marks, so its centre is a mean and needn't be a level. Weight in a distant band can pull a mark far out, and the centre too.", "Densities of states are of both spins, and are converged to about 5%, except beside narrow peaks and in dips. Those at the Fermi level are averaged over about 0.1 eV, so beside a steep edge they take in its tail.", "The rest of the states lies in shells that aren't named, such as most elements' outer s, or in no orbital, as between the atoms. Most metals' empty p shells aren't projected on, so their neighbours' counts and shares take in part of that weight.", "These states are calculated without spin–orbit coupling, which would split Hf 5d and Ta 5d."], "structure": {"cell": {"a": 5.07, "b": 13.49, "c": 7.722}, "sites": [["Hf", "4b", 0.25, 0.1486, 0], ["Ta", "4b", 0.25, 0.0586, 0.3731], ["Ta", "4b", 0.25, 0.2067, 0.6355], ["Ta", "4b", 0.25, 0.2926, 0.308], ["Ta", "4b", 0.25, 0.4373, 0.5828], ["Nb", "4a", 0, 0, 0.7273], ["Nb", "4b", 0.25, 0.354, 0.9504]], "relaxed_in": "r²SCAN", "starting_structure": "a calculated one from the Alexandria database"}, "values": {"filled_shells": {"Hf 5d": {"electrons_per_atom": 3.1, "centre_eV": -1.8, "lower_mark_eV": -3.8, "upper_mark_eV": -0.4}, "Ta 5d": {"electrons_per_atom": 4.0, "centre_eV": -1.78, "lower_mark_eV": -3.6, "upper_mark_eV": -0.5}, "Nb 4d": {"electrons_per_atom": 4.3, "centre_eV": -1.89, "lower_mark_eV": -3.7, "upper_mark_eV": -0.6}}, "states_at_the_fermi_level_per_eV_per_atom": 0.64, "mean_states_per_eV_per_atom_in_ranges_from_the_fermi_level": {"−1.5 to 0 eV": 1.37, "−0.3 to 0 eV": 0.82, "0 to 0.3 eV": 0.85, "0 to 1.5 eV": 0.85}, "shares_at_the_fermi_level_percent": {"Ta 5d": 54, "Nb 4d": 20, "Hf 5d": 10, "the rest": 16}, "states_at_the_fermi_level_per_eV_per_atom_of_its_element": {"Hf 5d": 0.47, "Ta 5d": 0.6, "Nb 4d": 0.44}}, "ground_state": {"method": "r²SCAN", "program": "our DFT code", "energy_above_hull_meV_per_atom": 86, "magnetic_order": "none"}, "notes_on_the_results": {"notes": ["Within 1.5 eV of the Fermi level the density of states, per eV and atom and averaged over about 0.1 eV, is highest (1.89) at −1.15 eV. It stays above half of that from −2.12 to −0.43 eV, which reaches beyond those 1.5 eV. Within 1.5 eV of the Fermi level it is lowest (0.64) at the Fermi level."]}, "run_times": {"this_property": ["Our DFT code, r²SCAN single point with density of states (14 atoms, 252 k-points, 1,300-point k-mesh for the density of states): 2.7 min on 16 vCPUs (Intel Xeon)."]}}